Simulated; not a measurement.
{"formula": "CsCdBr3", "space_group": "P6_3/mmc", "property": "relaxed structure and formation energy", "method": {"name": "r²SCAN+rVV10", "program": "dft", "known_error": "On compounds with a large volume per atom in our tests, it missed measured formation enthalpies by 0.06 eV per atom and volumes by 1.7% on average. Its competing phases and elements may have used any of our builds. Put on one zero, their energies agreed within 0.13 meV per atom in nine of ten, but about one magnetic run in fifty ended in another state."}, "notes": ["A learned potential took the relaxation's first steps, and DFT finished it. No distortion of lower symmetry was looked for, except any that an order of spins or orbitals brings, so the crystal may be unstable against one.", "The hull is built from a list of measured and predicted phases of these elements, in the same method. Most of those were relaxed by a learned potential and then loosely by DFT, which in a few left the potential's cell as it was.", "The formation energy is relative to bcc Cs, hcp Cd and solid Br₂.", "The gap of a halide in r²SCAN+rVV10 is typically 25 to 35% too narrow, by our tests."], "structure": {"cell": {"a": 7.637, "c": 6.656}, "sites": [["Cs", "2c", "1/3", "2/3", 0.25], ["Cd", "2a", 0, 0, 0], ["Br", "6h", 0.8321, 0.6642, 0.25]], "relaxed_in": "r²SCAN+rVV10", "before_relaxation": {"source": "a measured one from the Crystallography Open Database", "space_group": "P6_3mc", "cell": {"a": 7.728, "c": 6.742}, "sites": [["Cs", "2b", "1/3", "2/3", 0], ["Cd", "2a", 0, 0, 0.2448], ["Br", "6c", 0.166, 0.834, 0.4985]]}}, "values": {"formation_energy_eV_per_atom": -1.498, "energy_above_hull_meV_per_atom": 0, "cohesive_energy_eV_per_atom": 2.81, "band_gap_eV": 3.53, "gap_is_direct": true, "least_direct_gap_eV": 3.53, "density_g_per_cm3": 4.79, "volume_Å3_per_atom": 33.62, "magnetic_order": "none", "dimensions_of_bonding": 3, "is_polar": false, "nearest_neighbours_Å": {"Cd–Br": 2.78, "Cs–Br": 3.82}, "neighbours": {"Cs": "12 Br (6 at 3.82 and 6 at 3.98 Å) [CsBr₁₂ anticuboctahedron]", "Cd": "6 Br at 2.78 Å [CdBr₆ octahedron]", "Br": "2 Cd at 2.78 Å (74° apart) and 4 Cs (2 at 3.82 and 2 at 3.98 Å)"}, "shortest_distances_of_other_pairs_Å": {"Cd–Cd": 3.33}, "lowest_mixture_of_other_formulas": [{"formula": "Cs4Cd3Br10", "space_group": "I4/mmm", "share_of_atoms": 0.85, "formation_energy_eV_per_atom": -1.554, "structure_is_from": "Alexandria"}, {"formula": "CdBr2", "space_group": "P6_3mc", "share_of_atoms": 0.15, "formation_energy_eV_per_atom": -1.048, "structure_is_from": "the Materials Project"}], "energy_above_that_mixture_meV_per_atom": -19}, "measured": ["Measured at an unlisted temperature, in space group P6_3mc: a = 7.728 Å and c = 6.742 Å (Ren et al., Inorganic Chemistry, 2002; COD 4312887). The relaxed volume is 3.6% smaller. The relaxed crystal is more symmetric than the measured one: its atoms are displaced by up to 0.03 Å.", "The measured enthalpy of formation is −1.54 eV per atom, from measured enthalpies of solution, taken here to be of the form with space group P6_3/mmc (Qiao et al., Journal of Chemical Thermodynamics, 2022). Measured enthalpies take bromine as liquid, and the calculation as solid.", "A measured enthalpy of formation is usually for about 298 K, and from the elements in their standard states. It includes zero-point motion and the heat that the compound and its elements take up from 0 K, which a calculated formation energy leaves out.", "Measured: density 4.77 g/cm³ (hexagonal).", "Measured: formation enthalpy -743 kJ/mol (powder, 298.1 K, solution calorimetry).", "Measured: optical gap 4.1 eV (experimental value quoted from earlier work).", "Measured on CsCdBr3 (P63mc): volume 34.87 Å³/atom (293 K, diffraction)."], "notes_on_the_results": {"notes": ["The crystal's relaxation began in space group P6_3mc with 10 atoms in the primitive cell, and ended within 0.03 Å of the higher symmetry of space group P6_3/mmc.", "Through its 6 Br, Cd shares faces with 2 Cd. That count leaves out Cs.", "Another structure of this formula, one built by analogy with a form of RbCdBr₃, in space group Pnma, lies 13 meV per atom above the crystal.", "The relaxed crystal is itself among the listed phases, one from the Materials Project, and the Materials Project or the COD lists a sample in its space group.", "No moments survive from a start with parallel spins.", "The band gap is direct, at Γ."]}, "run_times": {"relaxation_and_ground_state": ["r²SCAN+rVV10 single point (10 atoms, 36 k-points, spin-polarised): 15 s on 4 vCPUs (AMD EPYC).", "r²SCAN+rVV10 relaxation (10 atoms, 36 k-points, 6 steps): 23 s on 4 vCPUs (AMD EPYC).", "r²SCAN+rVV10 relaxation (10 atoms, 150 k-points, 2 steps): 8 s on 16 vCPUs (AMD EPYC).", "r²SCAN+rVV10 single point with band energies, 2 runs (10 atoms, 36 k-points): 9 s (bands at 8 k-points) and 17 s (bands at 40 k-points) on 4 vCPUs (AMD EPYC).", "Together these used 6.4 vCPU-minutes."]}}